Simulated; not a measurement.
{"formula": "Ca2MgFe(CO3)4", "space_group": "P-1", "property": "relaxed structure and formation energy", "method": {"name": "r²SCAN+U (U = 2.5 eV on Fe)", "program": "dft", "known_error": "On oxides and halides with a U in our tests, it missed measured formation enthalpies by 0.03 eV per atom and volumes by 1% on average. Its competing phases and elements may have used any of our builds. Put on one zero, their energies agreed within 0.13 meV per atom in nine of ten, but about one magnetic run in fifty ended in another state."}, "notes": ["A learned potential took the relaxation's first steps, and DFT finished it. No distortion of lower symmetry was looked for, except any that an order of spins or orbitals brings, so the crystal may be unstable against one.", "The hull is built from a list of measured and predicted phases of these elements, in the same method. Most of those were relaxed by a learned potential and then loosely by DFT, which in a few left the potential's cell as it was.", "The energies of the metals with a U, and of O₂, F₂ and Cl₂, each have a shift that is fitted to measured formation enthalpies.", "A label such as Ca1 counts that element's sites, in the structure's order.", "Our list of phases has no other structure of this formula, so none was compared.", "The relaxed crystal is itself among the listed phases, one from the Materials Project.", "In our tests on oxides, the gap in r²SCAN with a U missed measured ones by 0.5 eV on average, and was about as often too wide as too narrow.", "r²SCAN+U can choose the wrong magnetic order, or give one to a crystal that really has none."], "caution": "Some of these results are doubtful; see the notes after them.", "values": {"formation_energy_eV_per_atom": -2.24, "energy_above_hull_meV_per_atom": 1, "band_gap_eV": 3.25, "density_g_per_cm3": 3.08, "volume_Å3_per_atom": 10.81, "magnetic_order": "ferromagnetic", "kind_of_order_is_decided_in_this_method": false, "net_moment_μB_per_formula_unit": 4.0, "dimensions_of_bonding": 3, "is_polar": false, "nearest_neighbours_Å": {"C–O": 1.28, "Mg–O": 2.09, "Fe–O": 2.12, "Ca–O": 2.34}, "neighbours": {"Ca1 and Ca2": "6 O at 2.34 to 2.40 Å [CaO₆ octahedron, angles 86 to 94°]", "Mg": "6 O at 2.09 Å [MgO₆ octahedron]", "Fe": "6 O (2 at 2.12, 2 at 2.13 and 2 at 2.16 Å) [FeO₆ octahedron]", "C1 and C2": "3 O at 1.28 to 1.29 Å", "O1, O3 and O5": "1 C at 1.28 Å, 1 Mg at 2.09 Å and 1 Ca at 2.37 to 2.40 Å", "O2, O4 and O6": "1 C at 1.28 to 1.29 Å, 1 Fe at 2.12 to 2.16 Å and 1 Ca at 2.34 to 2.37 Å"}, "shortest_distances_of_other_pairs_Å": {"Ca–Mg": 3.84, "Ca–Fe": 3.84}, "lowest_mixture_of_other_formulas": [{"formula": "CaMg(CO3)2", "space_group": "R-3", "share_of_atoms": 0.5, "formation_energy_eV_per_atom": -2.417, "structure_is_from": "the Materials Project"}, {"formula": "CaCO3", "space_group": "R-3c", "share_of_atoms": 0.25, "formation_energy_eV_per_atom": -2.522, "structure_is_from": "the Materials Project"}, {"formula": "FeCO3", "space_group": "C2/c", "share_of_atoms": 0.25, "formation_energy_eV_per_atom": -1.61, "structure_is_from": "the Materials Project"}], "energy_above_that_mixture_meV_per_atom": 1}, "structure": {"cell": {"a": 4.834, "b": 6.027, "c": 7.738, "alpha": 106.51, "beta": 90.07, "gamma": 90.61}, "sites": [["Ca", "1a", 0, 0, 0], ["Ca", "1h", 0.5, 0.5, 0.5], ["Mg", "1b", 0, 0, 0.5], ["Fe", "1e", 0.5, 0.5, 0], ["C", "2i", 0.0019, 0.4863, 0.755], ["C", "2i", 0.5004, 0.0125, 0.7413], ["O", "2i", 0.1137, 0.3449, 0.6172], ["O", "2i", 0.1543, 0.6169, 0.8805], ["O", "2i", 0.2355, 0.0032, 0.2737], ["O", "2i", 0.2624, 0.4963, 0.2351], ["O", "2i", 0.342, 0.8876, 0.6172], ["O", "2i", 0.3928, 0.1472, 0.8848]], "relaxed_in": "r²SCAN+U (U = 2.5 eV on Fe)", "before_relaxation": {"source": "a calculated one from the Materials Project", "space_group": "P-1", "cell": {"a": 4.887, "b": 6.115, "c": 7.84, "alpha": 106.63, "beta": 90.03, "gamma": 90.18}, "sites": [["Ca", "1a", 0, 0, 0], ["Ca", "1h", 0.5, 0.5, 0.5], ["Mg", "1b", 0, 0, 0.5], ["Fe", "1e", 0.5, 0.5, 0], ["C", "2i", 0.0006, 0.4865, 0.7542], ["C", "2i", 0.4998, 0.013, 0.7416], ["O", "2i", 0.1121, 0.3456, 0.6159], ["O", "2i", 0.1527, 0.616, 0.8791], ["O", "2i", 0.2359, 0.0017, 0.2727], ["O", "2i", 0.2638, 0.4951, 0.2348], ["O", "2i", 0.3438, 0.8876, 0.6175], ["O", "2i", 0.3896, 0.1474, 0.8843]]}}, "notes_on_the_results": {"notes": ["The lowest orders that were compared lie within 1 meV per magnetic atom of each other, so in this method the crystal would order only below about 10 K, if at all, unless other pairs of spins couple more strongly.", "Through its 6 O, Ca1 shares corners with 2 Mg, 4 Fe and 6 C. Through its 6 O, Ca2 shares corners with 4 Mg, 2 Fe and 6 C. Through its 6 O, Mg shares corners with 6 Ca and 6 C. Through its 6 O, Fe shares corners with 6 Ca and 6 C. Through its 3 O, C1 shares corners with 3 Ca, 1 Mg and 2 Fe. Through its 3 O, C2 shares corners with 3 Ca, 2 Mg and 1 Fe.", "The formation energy is relative to fcc Ca, hcp Mg, Fe's fitted energy, graphite and O₂'s fitted energy.", "The magnetic order is undecided, since the lowest states are too close to rank with confidence.", "The gap depends on the order: in r²SCAN+U and on the same k-points, another state, with opposed spins and no net moment, has a gap that is 0.09 eV wider.", "Occupations of the d shells' natural orbitals, out of 1 for each spin, with U = 2.5 eV on Fe: Fe, majority 1.00 × 3, 0.99 × 2 and minority 0.99, 0.10, 0.08, 0.03, 0.02.", "The electrons with a U may settle in several states, and this is the lowest that a search found in this cell.", "Whether the band gap is direct is left open, since the calculated cell is nearly 2 copies of a smaller one, whose bands it folds together."]}, "run_times": {"relaxation_and_ground_state": ["The learned potential PET-OMat, first guess at the structure, which DFT may not use (20 atoms): 14 s on 4 vCPUs (Intel Xeon).", "r²SCAN+U single point, 16 runs (spin-polarised): from 7 s (20 atoms, 48 k-points, light settings) to 51 s (40 atoms, 96 k-points) on 16 vCPUs, summing to 4.5 min.", "r²SCAN+U single point, 3 runs (20 atoms, light settings): from 14 s (48 k-points) to 15 s (24 k-points, spin-polarised) on 4 vCPUs (AMD EPYC), summing to 43 s.", "r²SCAN+U search for the lowest filling of the orbitals, 2 runs (20 atoms, 18 k-points, spin-polarised, light settings): 23 s to 3.9 min each on 4 vCPUs (AMD EPYC).", "r²SCAN+U relaxation (20 atoms, 48 k-points, spin-polarised, 7 steps): 21 s on 16 vCPUs (AMD EPYC).", "r²SCAN+U single point with band energies, 3 runs (20 atoms, 192 k-points, spin-polarised): from 28 s (bands at 30 k-points) to 47 s (bands at 187 k-points) on 16 vCPUs (AMD EPYC), summing to 1.7 min.", "Together these used 2.1 vCPU-hours."]}}